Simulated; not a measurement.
{"formula": "Ba4Mo3O10", "space_group": "C2/m", "property": "phonon spectrum", "method": {"name": "harmonic phonons by finite displacements in r²SCAN+U", "program": "The DFT code for the forces and phonopy 4.13 for the interpolation, with our own scripts for the force constants and sums", "known_error": "Our tests against measurement had no spectrum whose electrons changed their state."}, "notes": ["Those differ slightly, which adds to the error of any difference between the runs, and can by itself fail a check.", "Wavevectors q are in the reciprocal axes of the conventional cell. After ≡ comes the shortest equivalent one.", "The remaining notes are on the crystal's structure and ground state.", "The crystal's structure is within 0.1 Å of space group Immm.", "r²SCAN+U can choose the wrong magnetic order, or give one to a crystal that really has none.", "With a U, an order of the d orbitals can distort a crystal far more than it really does."], "caution": "Some of these results are doubtful; see the notes after them.", "values": {"has_imaginary_modes": null, "highest_frequency_cm-1": null, "mean_frequency_cm-1": null, "zero_point_energy_meV_per_atom": null, "vibrational_entropy_J_per_K_mol_atoms": null, "isochoric_heat_capacity_J_per_K_mol_atoms": null}, "structure": {"cell": {"a": 5.727, "b": 29.901, "c": 4.004, "beta": 133.89}, "sites": [["Ba", "4g", 0, 0.2967, 0], ["Ba", "4g", 0, 0.431, 0], ["Mo", "2a", 0, 0, 0], ["Mo", "4g", 0, 0.1384, 0], ["O", "2c", 0, 0, 0.5], ["O", "2d", 0, 0.5, 0.5], ["O", "4g", 0, 0.0669, 0], ["O", "4g", 0, 0.2073, 0], ["O", "4h", 0, 0.1373, 0.5], ["O", "4h", 0, 0.3623, 0.5]], "relaxed_in": "r²SCAN+U (U = 2.7 eV on Mo)", "starting_structure": "a calculated one from the Alexandria database"}, "ground_state": {"method": "r²SCAN+U", "program": "dft", "energy_above_hull_meV_per_atom": 23, "magnetic_order": "antiferromagnetic"}, "notes_on_the_results": {"notes": ["The spectrum isn't settled, since shifts of the atoms by about 0.003 Å changed the energy or the moments by more than harmonic forces allow.", "So the following numbers, which the forces give all the same, don't count as values. They may be far off, and show neither that the crystal is stable nor that it would distort. They were found by frozen waves at 8 distinct wavevectors, interpolated by phonopy from a superlattice that is at least 8 Å across. Its magnetic state has less symmetry than its space group, as has any distortion that comes with it, which can split modes, and where it makes two kinds of one named point, the softer is listed. The lowest mode is 1946i cm⁻¹ at q = (0, 0, 1/2).", "At Γ the optical modes are at 57, 60, 69, 74, 91, 97, 106, 116, 130, 131, 133, 139, 140, 141, 141, 146, 174, 202, 229, 239, 240, 245, 275, 285, 293, 297, 307, 313, 322, 329, 338, 339, 348, 369, 371, 371, 413, 437, 446, 471, 506, 506, 531, 549, 555, 555, 558 and 612 cm⁻¹. The whole spectrum's top is 1166 cm⁻¹.", "On the zone's boundary, where a wave doubles the cell, the lowest mode at each point is 1946i cm⁻¹ at q = (0, 0, 1/2), 1534i cm⁻¹ at q = (1, 0, 1/2), 977i cm⁻¹ at q = (1/2, 1/2, 1/2), 415i cm⁻¹ at q = (1/2, 1/2, 0) and 28 cm⁻¹ at q = (1, 0, 0) ≡ (0, 1, 0).", "With every imaginary mode, which is 13.4% of all, taken as a real one of the same size, the sums over the zone give a mean frequency of 332 cm⁻¹, a zero-point energy of 61.7 meV per atom, and at 298 K an entropy of 22.9 and a heat capacity of 19.8 J/(K·mol of atoms).", "The remaining notes are on the crystal's structure and ground state.", "The crystal's relaxation began in space group I4/mmm with 17 atoms in the primitive cell, and didn't keep that symmetry.", "Another structure of this formula, one from Alexandria in space group Cmmm, lies 11 meV per atom below the crystal.", "The crystal comes out as a metal with its U, which suits insulators: a U favours moments, and an order of charges or orbitals that would open a gap can be missed."]}, "run_times": {"this_property": ["r²SCAN+U single point, 248 runs (spin-polarised): from 57 s (34 atoms, 96 k-points) to 25 min (68 atoms, 48 k-points) on 16 vCPUs (AMD EPYC), summing to 20 h.", "r²SCAN+U single point, 2 runs (68 atoms, 48 k-points, spin-polarised): 5.4 to 10 min each on 32 vCPUs (AMD EPYC).", "r²SCAN+U single point, with its SCF unconverged (68 atoms, 48 k-points, spin-polarised): 42 min on 16 vCPUs (AMD EPYC).", "r²SCAN+U single point (68 atoms, 48 k-points, spin-polarised): 2.4 h on 32 vCPUs (Intel Xeon).", "r²SCAN+U single point, 2 runs (68 atoms, 48 k-points, spin-polarised): 31 to 33 min each on 16 vCPUs (AMD EPYC).", "phonopy, phonon spectrum and thermal properties from given force constants (17 atoms): 2 s on 4 vCPUs (AMD EPYC).", "Together these used 429 vCPU-hours."]}}